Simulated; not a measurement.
{"formula": "RbLiBr2", "space_group": "Cmcm", "property": "Bader charges", "method": {"name": "r²SCAN+rVV10, with Bader's analysis of the density", "program": "our DFT code", "known_error": "In our tests on over 100 crystals, our DFT code's and VASP's mean charges of an element differed by 0.01 e in the median, and by about 0.3 e at most, in perchlorates, where our DFT code's match a calculation with all the electrons."}, "notes": ["A Bader charge is not an oxidation state: in a salt it's usually smaller, and in an alloy it also counts how the atoms share the space.", "Our own script averages the atoms' charges, and gives any maximum of the density on a bond between two like atoms of a non-metal or metalloid to those atoms.", "The remaining notes are on the crystal's structure and ground state.", "The gap of a halide in r²SCAN+rVV10 is typically 25 to 35% too narrow, by our tests."], "values": {"mean_charges_e": {"Rb": 0.85, "Li": 0.9, "Br": -0.87}, "mean_basin_volumes_Å3": {"Rb": 28.6, "Li": 3.8, "Br": 45.1}}, "structure": {"cell": {"a": 4.334, "b": 15.041, "c": 7.524}, "sites": [["Rb", "4c", 0, 0.3733, 0.25], ["Li", "4c", 0, 0.1083, 0.25], ["Br", "4a", 0, 0, 0], ["Br", "4c", 0, 0.6962, 0.25]], "relaxed_in": "r²SCAN+rVV10", "starting_structure": "a measured one from the Crystallography Open Database"}, "ground_state": {"method": "r²SCAN+rVV10", "program": "our DFT code", "energy_above_hull_meV_per_atom": 1, "magnetic_order": "none"}, "run_times": {"this_property": ["Our DFT code, r²SCAN+rVV10 single point with Bader charges (8 atoms, 160 k-points): 12 s on 4 vCPUs (AMD EPYC)."]}}